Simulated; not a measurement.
{"series": "Exchange of H in SiH2Z2 with NH3, in the gas", "what_changes": "the ligand Z, which stays", "about": "These values are gathered from the members' own records, and the series may have further members that aren't given here. A pair of members is compared in the methods that have both. The methods disagree on it if two put it in opposite orders, each by more than any stated margin, and it's otherwise too close to tell if one is within that margin. Signs are counted likewise. A percentage is null where the mean size is within the margin. Agreement between methods doesn't show that they're right.", "quantities": [{"quantity": "the reaction's enthalpy at 298 K, in kJ/mol", "methods_and_checks": ["Single points, in Gaussian bases, on PBE0-D3(BJ) structures, with shared vibrational and spin–orbit terms. CCSD(T) is in a triple-zeta basis, with MP2's correction to quadruple zeta. A member may never have been made. The check that follows covers only the members that are marked as within it. On 30 measured exchange enthalpies (nearly all the mean, per ligand, of replacing all of a centre's halides, methyls or hydrides with HF or water), ωB97M-V is off by a mean of 5 kJ/mol (11%), and passes the marks that were set beforehand."], "members": [{"member": "SiH2Me2 (Z = Me)", "note": "It's within the check.", "ωB97M-V": -43.4, "PBE0-D3(BJ)": -38.0, "r²SCAN-D4": -45.2, "ωB97M(2)": -42.1, "CCSD(T)": -43.6}, {"member": "SiH2(SiH3)2 (Z = SiH3, silyl)", "note": "It's within the check.", "ωB97M-V": -22.1, "PBE0-D3(BJ)": -17.5, "r²SCAN-D4": -22.9, "ωB97M(2)": -20.9, "CCSD(T)": -21.8}, {"member": "SiH2Cl2 (Z = Cl)", "note": "It's within the check.", "ωB97M-V": -60.0, "PBE0-D3(BJ)": -55.1, "r²SCAN-D4": -62.7, "ωB97M(2)": -58.8, "CCSD(T)": -59.3}, {"member": "SiH2Br2 (Z = Br)", "note": "It's within the check.", "ωB97M-V": -56.8, "PBE0-D3(BJ)": -51.9, "r²SCAN-D4": -59.4, "ωB97M(2)": -55.9, "CCSD(T)": -56.7}, {"member": "SiH2I2 (Z = I)", "note": "It's within the check.", "ωB97M-V": -51.6, "PBE0-D3(BJ)": -47.0, "r²SCAN-D4": -54.4, "ωB97M(2)": -51.0, "CCSD(T)": -51.6}, {"member": "SiH2(NHtBu)2 (Z = NHtBu, tert-butylamido)", "note": "It's within the check.", "ωB97M-V": -56.7, "PBE0-D3(BJ)": -51.2, "r²SCAN-D4": -58.7, "ωB97M(2)": -55.5, "CCSD(T)": -57.4}, {"member": "SiH2(NMe2)2 (Z = NMe2, dimethylamido)", "note": "It's within the check.", "ωB97M-V": -57.9, "PBE0-D3(BJ)": -52.3, "r²SCAN-D4": -59.5, "ωB97M(2)": -56.9, "CCSD(T)": -58.7}, {"member": "SiH2(NEt2)2 (Z = NEt2, diethylamido)", "note": "It's within the check.", "ωB97M-V": -58.3, "PBE0-D3(BJ)": -52.6, "r²SCAN-D4": -59.8, "ωB97M(2)": -57.0, "CCSD(T)": -58.9}], "agreement": {"margin": 4.0, "all methods": {"on_each_member's_sign": {"agree": 8, "disagree": 0}, "on_each_pair's_order": {"agree": 18, "disagree": 0, "too_close_to_tell": 10}}, "PBE0-D3(BJ) against ωB97M-V": {"on_each_member's_sign": {"agree": 8, "disagree": 0}, "on_each_pair's_order": {"agree": 18, "disagree": 0, "too_close_to_tell": 10}, "mean_difference": 5.15, "mean_absolute_difference_as_percent_of_the_mean_size": 10.1, "mean_absolute_difference_in_changes_between_members_as_percent_of_their_mean_size": 4.2}, "r²SCAN-D4 against ωB97M-V": {"on_each_member's_sign": {"agree": 8, "disagree": 0}, "on_each_pair's_order": {"agree": 18, "disagree": 0, "too_close_to_tell": 10}, "mean_difference": -1.98, "mean_absolute_difference_as_percent_of_the_mean_size": 3.9, "mean_absolute_difference_in_changes_between_members_as_percent_of_their_mean_size": 6.5}, "ωB97M(2) against ωB97M-V": {"on_each_member's_sign": {"agree": 8, "disagree": 0}, "on_each_pair's_order": {"agree": 18, "disagree": 0, "too_close_to_tell": 10}, "mean_difference": 1.09, "mean_absolute_difference_as_percent_of_the_mean_size": 2.1, "mean_absolute_difference_in_changes_between_members_as_percent_of_their_mean_size": 2.1}, "CCSD(T) against ωB97M-V": {"on_each_member's_sign": {"agree": 8, "disagree": 0}, "on_each_pair's_order": {"agree": 18, "disagree": 0, "too_close_to_tell": 10}, "mean_difference": -0.15, "mean_absolute_difference_as_percent_of_the_mean_size": 0.8, "mean_absolute_difference_in_changes_between_members_as_percent_of_their_mean_size": 5.0}}}, {"quantity": "the saddle point's enthalpy over the separate reactants at 298 K, in kJ/mol", "methods_and_checks": ["Single points, in Gaussian bases, on PBE0-D3(BJ) structures, with shared vibrational and spin–orbit terms. CCSD(T) is in a triple-zeta basis, with MP2's correction to quadruple zeta. A member may never have been made. The check that follows covers only the members that are marked as within it. A check on 9 measured activation energies (of β-hydride elimination from alkyls of B, Al and Ga, and of the decay of SiH4, Si2H6 and GeH4) missed its marks, as only 5 gave a saddle in PBE0. With ωB97M-V added for such saddles, 9 of the same cases give one, and ωB97M-V is off by a mean of 10 kJ/mol (6.3%), and most on Si2H6, whose saddle lies under its products. Its changes between like molecules are 83% off, and too few are clear for a verdict. Any complex of the two reactants isn't calculated here. Where a Lewis acid meets a base such as NH3 or H2O, the barrier from their complex can be higher by 100 kJ/mol or more."], "members": [{"member": "SiH2Me2 (Z = Me)", "ωB97M-V": 166.3, "PBE0-D3(BJ)": 152.6, "r²SCAN-D4": 152.3, "ωB97M(2)": 173.4, "CCSD(T)": 175.5}, {"member": "SiH2(SiH3)2 (Z = SiH3, silyl)", "ωB97M-V": 151.6, "PBE0-D3(BJ)": 137.5, "r²SCAN-D4": 139.5, "ωB97M(2)": 159.5, "CCSD(T)": 162.5}, {"member": "SiH2Cl2 (Z = Cl)", "ωB97M-V": 144.6, "PBE0-D3(BJ)": 129.1, "r²SCAN-D4": 127.3, "ωB97M(2)": 151.5, "CCSD(T)": 154.7}, {"member": "SiH2Br2 (Z = Br)", "ωB97M-V": 144.4, "PBE0-D3(BJ)": 128.6, "r²SCAN-D4": 127.0, "ωB97M(2)": 150.6, "CCSD(T)": 152.7}, {"member": "SiH2I2 (Z = I)", "ωB97M-V": 144.6, "PBE0-D3(BJ)": 128.1, "r²SCAN-D4": 127.0, "ωB97M(2)": 150.3, "CCSD(T)": 151.9}, {"member": "SiH2(NHtBu)2 (Z = NHtBu, tert-butylamido)", "ωB97M-V": 134.2, "PBE0-D3(BJ)": 120.3, "r²SCAN-D4": 119.8, "ωB97M(2)": 139.1, "CCSD(T)": 140.6}, {"member": "SiH2(NMe2)2 (Z = NMe2, dimethylamido)", "ωB97M-V": 142.6, "PBE0-D3(BJ)": 126.8, "r²SCAN-D4": 126.6, "ωB97M(2)": 146.3, "CCSD(T)": 147.2}, {"member": "SiH2(NEt2)2 (Z = NEt2, diethylamido)", "ωB97M-V": 137.8, "PBE0-D3(BJ)": 124.1, "r²SCAN-D4": 122.6, "ωB97M(2)": 141.9, "CCSD(T)": 143.1}], "agreement": {"margin": 4.0, "all methods": {"on_each_member's_sign": {"agree": 8, "disagree": 0}, "on_each_pair's_order": {"agree": 19, "disagree": 0, "too_close_to_tell": 9}}, "PBE0-D3(BJ) against ωB97M-V": {"on_each_member's_sign": {"agree": 8, "disagree": 0}, "on_each_pair's_order": {"agree": 19, "disagree": 0, "too_close_to_tell": 9}, "mean_difference": -14.9, "mean_absolute_difference_as_percent_of_the_mean_size": 10.2, "mean_absolute_difference_in_changes_between_members_as_percent_of_their_mean_size": 12.4}, "r²SCAN-D4 against ωB97M-V": {"on_each_member's_sign": {"agree": 8, "disagree": 0}, "on_each_pair's_order": {"agree": 20, "disagree": 0, "too_close_to_tell": 8}, "mean_difference": -15.5, "mean_absolute_difference_as_percent_of_the_mean_size": 10.6, "mean_absolute_difference_in_changes_between_members_as_percent_of_their_mean_size": 21.7}, "ωB97M(2) against ωB97M-V": {"on_each_member's_sign": {"agree": 8, "disagree": 0}, "on_each_pair's_order": {"agree": 21, "disagree": 0, "too_close_to_tell": 7}, "mean_difference": 5.81, "mean_absolute_difference_as_percent_of_the_mean_size": 4.0, "mean_absolute_difference_in_changes_between_members_as_percent_of_their_mean_size": 17.0}, "CCSD(T) against ωB97M-V": {"on_each_member's_sign": {"agree": 8, "disagree": 0}, "on_each_pair's_order": {"agree": 21, "disagree": 0, "too_close_to_tell": 7}, "mean_difference": 7.76, "mean_absolute_difference_as_percent_of_the_mean_size": 5.3, "mean_absolute_difference_in_changes_between_members_as_percent_of_their_mean_size": 25.8}}}]}